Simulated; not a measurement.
{"formula": "TiCuGe", "space_group": "Pnma", "property": "dilute substitutional solute", "of": {"solute": "Nb"}, "method": {"name": "r²SCAN supercell, relaxed in a fixed cell and corrected for its strain", "program": "dft", "known_error": "In pure non-magnetic metals, plain r²SCAN missed 22 measured heats of solution by 0.13 eV on average and up to 0.5, 32 changes of volume by 0.6 Å³ and up to 3.8, with transition metals' the worst, and 18 bindings with a vacancy by 0.07 eV and up to 0.2, and all three heats at saturation were 0.3 to 0.7 eV too high; no compound was checked."}, "notes": ["One atom of Nb took the place of one of Ti or Cu or Ge in a supercell of 48 atoms that repeats every 9.6 Å, and the atoms were relaxed in the fixed cell. Each of three unlike sites was calculated.", "The remaining notes are on the crystal's structure and ground state.", "A real form can lie above another if it is made at high pressure or temperature. DFT can also misrank two forms, as r²SCAN puts rutile above anatase, and hcp Co above bcc."], "structure": {"cell": {"a": 6.263, "b": 3.799, "c": 7.246}, "sites": [["Ti", "4c", 0.0212, 0.25, 0.1847], ["Cu", "4c", 0.1526, 0.25, 0.5672], ["Ge", "4c", 0.2632, 0.25, 0.8832]], "relaxed_in": "r²SCAN", "starting_structure": "a calculated one from the Materials Project"}, "values": {"replaces": "Ti", "heat_of_solution_from_its_element_eV": -0.93, "chemical_potential_of_the_replaced_atom_for_that_heat_from_its_element_eV": -1.38, "heat_of_solution_at_saturation_eV": 0.11, "change_of_volume_Å3_per_solute_atom": 0.9}, "ground_state": {"method": "r²SCAN", "program": "dft", "energy_above_hull_meV_per_atom": 22, "magnetic_order": "none"}, "notes_on_the_results": {"notes": ["Its heat of solution on Ti is −0.93 eV, counted from bcc Nb (space group Im-3m), so dissolving it gives off heat. That is for the growth of the host that favours the solute most, with a chemical potential, counted from the element at 0 K, of −1.38 eV for Ti, in equilibrium with elemental Cu and elemental Ge. The heat would be 0.67 eV on Cu and 3.21 eV on Ge, in the growth that favours each. So those differences needn't be site preferences. The Nb prefers the site of Ti to that of Cu by 1.65 eV where the host is grown poorest in Ti, the site of Ti to that of Cu by 1.54 eV where it is poorest in Cu, and the site of Ti to that of Cu by 1.38 eV where it is poorest in Ge. At saturation the heat on Ti is 0.11 eV, with chemical potentials, counted from the elements at 0 K, of −0.76 eV for Nb and −1.11 eV for Ti, in equilibrium with solid NbCuGe from OQMD. That heat depends on how stable solid NbCuGe really is, for which only a predicted structure was used. The higher the heat at saturation, the less dissolves.", "With the Nb on Ti, relaxing moves the nearest atoms: 5 Ge by 0.03 Å outwards on average; 6 Cu by under 0.01 Å. The Nb ends 0.04 Å off the site, and as nearest neighbours has 5 Ge at 2.67 to 2.77 Å and 6 Cu at 2.86 to 2.94 Å. By the cell's stress and the host's bulk modulus, each atom of Nb would swell the crystal by 0.9 Å³, or 7% of a mean atom's volume. The Nb has next to no moment.", "On Cu the Nb would change the volume by +10.6 Å³, and has 4 Ge at 2.53 to 2.57 Å, 2 Cu at 2.79 Å and 6 Ti at 2.86 to 2.98 Å. On Ge it would change the volume by +6.7 Å³, and has 5 Ti at 2.46 to 2.75 Å and 4 Cu at 2.51 to 2.67 Å.", "No site between the atoms was calculated. Each cell was relaxed again after the Nb had been pushed 0.3 Å off its place, so that no symmetry could hold it. That gained no more than 0.02 eV. A lower form may still have been missed. Zero-point motion and the entropy of vibrations are left out.", "The remaining notes are on the crystal's structure and ground state.", "The crystal lies 22 meV per atom above another structure of this formula, one built by analogy with a form of HfCuGe, in space group I4/mmm."]}, "run_times": {"this_property": ["Choice of a supercell: 2 s on 16 vCPUs (AMD EPYC).", "r²SCAN single point (12 atoms, 864 k-points): 95 s on 4 vCPUs (AMD EPYC 7R43).", "r²SCAN single point, 8 runs: from 14 s (12 atoms, 864 k-points) to 5.9 min (48 atoms, 3×3×3 k-mesh, spin-polarised) on 16 vCPUs, summing to 15 min.", "r²SCAN relaxation in a fixed cell, 9 runs (48 atoms, 3×3×3 k-mesh): from 33 s (4 steps) to 2.6 min (6 steps) on 16 vCPUs, summing to 9.3 min.", "Together these used 6.7 vCPU-hours.", "Its runs, timed or not, include those on the perfect crystal, but not any shared ones behind its elements' energies and its competing phases."]}}